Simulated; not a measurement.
{"step": "NbI5* + Si* → NbI4* + SiI*", "face": "NbSi₂(10-12)", "about": "Part of a network of reactions for the thermal atomic layer deposition of NbSi2 on itself. The slab was cut from the crystal at rev-vdW-DF2's lattice (a = 4.810, c = 6.607 Å), and is 7.6 Å thick, with its lowest 52% of atoms held and Si outermost. In rev-vdW-DF2 it had the lowest surface energy, by only 1 to 3%, of 24 endings of 6 low-index faces that aren't polar, each in its smallest cell, at chemical potentials midway between those of the film's equilibria with its two neighbouring solids. In rev-vdW-DF2's tests of this slab with Cl, CO and an adatom, a finer k-mesh than the energies' moved an energy of adsorption by up to 0.006 eV (0.5%), a wider cell (where the site was the same) by 0.01 eV (1.0%), and more held layers by 0.03 eV (2.5%), where the percentages are of those energies' mean size.", "method": "Plane-wave PAW DFT in our DFT code. rev-vdW-DF2 made the structures and vibrations, from starts that learned potentials proposed, and r²SCAN+rVV10, optB88-vdW and RPBE are single points on those structures. optB88-vdW is close kin to rev-vdW-DF2, so their agreement shows little, and RPBE has no dispersion, so it binds large fragments too weakly. A star marks what is adsorbed. Each fragment is alone in its cell on a clean face, where a film that grows is crowded and rough. Energies are electronic, with no zero-point energy unless they say so. The slab is Nb27Si60, with its lowest 45 atoms held, in a cell of 1.53 nm² by 25 Å, with a dipole correction. Its k-mesh is 2×2 shifted for structures and 3×3 shifted for energies, which are extrapolated from a Gaussian smearing of 0.2 eV. Each energy had a search for lower electronic states. rev-vdW-DF2's also tested for a magnet, and the other methods have spin only where it found one. Wavenumbers are with the slab held still, so by the reduced mass the stretch of a bond to one of its atoms is too low, by up to about half where that atom is much the lighter. Reactants and products are each at their lowest found, and apart, from runs that aren't among those timed here. For a metal complex that any cycle doses, a whole silane, H2, O2, O3 and N2O, that is only among the forms in which it lands from the gas. Atoms count as bonded within 1.22 times the sum of their covalent radii plus 0.1 Å, and hollows of different stacking aren't told apart.", "search": "The learned potential PET-MAD began 18 scans and 40 guesses with the bonds half made, and refined the lowest, which it also tried at 24 other places. Another learned potential climbed from 32 copies of the lowest tops. DFT tried 2 of the lowest paths, and a lower one may exist. Moves between sites and conformers are taken to be faster than the step. One calculator jumped between all these structures, which is the likely cause of any warning on its trajectory's energy.", "known_errors": ["Against 15 barriers of small molecules on Ru, Rh, Ir and NiAl, derived from measurements (three are those of functionals that match molecular beams, one of them RPBE), the mean absolute error was 0.41 eV (46% of the mean size) in rev-vdW-DF2, 0.50 (55%) in r²SCAN+rVV10, 0.35 (39%) in optB88-vdW and 0.16 (18%) in RPBE. On average rev-vdW-DF2 put the 7 from the gas 0.56 eV (77%) too low, the 5 splittings on the surface 0.29 eV (31%) too low and the 3 recombinations 0.28 eV (22%) too high. In rev-vdW-DF2, 29 differences between them of over 0.2 eV (0.87 on average) were 58% off, and 86% had the right sign. So rev-vdW-DF2 missed our pass mark (0.2 eV and 25%, with differences under 50% off and 85% right in sign). RPBE met it. Trends between faces are barely tested. No measured case had a halogen, a precursor or a large ligand, or was on Mo or a silicide.", "In all 26 whole reactions that were checked against tabulated enthalpies (of metal halides, carbonyls and RuO₄), all four methods put the way from the gaseous precursor to the film too far uphill, by a mean 1.6 to 1.9 eV a molecule (47% to 57% of the mean size). Their spread doesn't show this error, and how it's shared among the steps is unknown.", "A random 162 steps were searched again on PET-MAD alone, about three times as hard and from another seed. In rev-vdW-DF2 its top was over 0.1 eV lower (about 14% of a typical barrier) in 24, and that much higher in 11. Only 10 of the lower ones were converged saddles that lead to the products, and those were at most 0.5 eV lower.", "As a test of the program alone, VASP made r²SCAN+rVV10 single points on the same structures for 1099 steps of smaller fragments without spin. Its barriers differed from our DFT code's by a mean 0.004 eV (0.6% of their mean size), and by at most 0.03."], "outcome": "On the lowest proposed path DFT couldn't converge this step's saddle, so the barrier is only an estimate, which may be too high or too low. The top is no stationary point: DFT relaxed it with its reacting coordinates held where PET-MAD's path was highest, and with springs on any other bond within the adsorbate that was about to part. ", "reaction_energy_eV": {"rev-vdW-DF2": -1.19, "r²SCAN+rVV10": -1.6, "optB88-vdW": -1.08, "RPBE": -1.1, "range": "0.52 eV, 42% of their mean size (0.52 eV without RPBE)", "signs": "agree"}, "in_rev-vdW-DF2": {"apart": {"NbI5*": "Nb to 2 Nb and 4 Si; I to 1 Nb and 1 Si; I to 1 Nb; I to 1 Si (×2)", "Si*": "Si to 1 Nb and 3 Si", "NbI4*": "Nb to 2 Nb and 4 Si; I to 1 Nb and 1 Si (×2); I to 1 Si; I to 1 Nb", "SiI*": "Si to 2 Nb and 2 Si"}, "at_the_top": {"bonds_to_the_slab_Å": {"Nb1–Si(s)": [2.54, 2.55], "Nb1–Nb(s)": [3.42], "I3–Si(s)": [2.97], "I3–Nb(s)": [2.98, 3.0], "I4–Nb(s)": [2.92], "I5–Nb(s)": [2.97], "Si7–Si(s)": [2.42, 2.47, 2.58], "Si7–Nb(s)": [2.87]}, "own_bonds_Å": {"Nb1–I2": 3.44, "Nb1–I3": 3.04, "Nb1–I4": 2.88, "Nb1–I5": 2.91, "Nb1–I6": 2.76, "I2–Si7": 2.66}, "bader_charge_e": -0.57, "bader_charges_e": {"Nb1": 1.16, "I2": -0.39, "I3": -0.33, "I4": -0.36, "I5": -0.39, "I6": -0.42, "Si7": 0.16}, "work_function_eV": {"clean": 4.98, "with_it": 5.21}, "d_band_centre_of_the_bonded_atoms_when_clean_eV": 0.62, "largest_move_of_a_slab_atom_Å": 0.51, "wavenumbers_cm-1": "27i 29 38 38 40 56 69 72 79 86 88 97 101 111 114 153 173 185 205 218 253", "structure_Å": "Nb1 0.00 0.00 1.56; I2 -3.31 0.62 2.26; I3 -1.59 -2.59 1.56; I4 2.76 -0.53 2.24; I5 1.00 2.72 1.83; I6 -0.27 -0.13 4.31; Si7 -5.39 -0.59 1.12; Nb(s) -1.69 -1.25 -1.13; Si(s) -1.00 1.31 -0.38; Si(s) 0.70 -1.76 -0.13; Nb(s) -0.36 -4.09 -0.71; Nb(s) 2.92 -0.50 -0.68; Nb(s) 1.51 2.33 -1.08; Nb(s) -4.76 -0.03 -1.62; Si(s) -7.18 -1.18 -0.64; Si(s) -4.23 -2.25 -0.31; Si(s) -6.18 1.45 0.10"}}, "doubts": ["Some of these results are doubtful; see the notes after them."], "notes_on_the_results": {"doubts": ["NbI4* moves an atom of the slab by 0.95 Å, so it doesn't simply lie on the face as that was cut.", "SiI* has a pose 0.26 eV lower in rev-vdW-DF2 that counts as broken, though its Si–I distance is only 3.29 Å, so its energy depends on where a bond is taken to end."]}, "run_times": ["a search for a fragment's poses with the learned potential PET-MAD (93 atoms): 840 s on 16 vCPUs (AMD EPYC).", "a search for a step's saddles with the learned potential PET-MAD (94 atoms): 1,578 s on 16 vCPUs (AMD EPYC).", "rev-vdW-DF2 search for a saddle and its ends in our DFT code, with the learned potential PET-MAD choosing the steps, 2 runs (94 atoms): 485 to 2,028 s each on 16 vCPUs (Intel Xeon).", "rev-vdW-DF2 relaxation of a slab in our DFT code (87 atoms): 33 s on 16 vCPUs (AMD EPYC).", "rev-vdW-DF2 single point on a slab in our DFT code, with a search for lower electronic states, 3 runs (87 to 94 atoms): 16 to 744 s each on 16 vCPUs (AMD EPYC, Intel Xeon).", "r²SCAN+rVV10 single point on a slab in our DFT code, with a search for lower electronic states, 2 runs (87 to 94 atoms): 89 to 129 s each on 16 vCPUs (AMD EPYC).", "optB88-vdW single point on a slab in our DFT code, with a search for lower electronic states, 2 runs (87 to 94 atoms): 48 to 57 s each on 16 vCPUs (AMD EPYC).", "RPBE single point on a slab in our DFT code, with a search for lower electronic states, 2 runs (87 to 94 atoms): 24 to 35 s each on 16 vCPUs (AMD EPYC).", "searches for saddles and their ends with a learned potential, and not DFT (94 atoms): 21 s on one shared H100.", "rev-vdW-DF2 force constants of an adsorbate by finite differences in our DFT code, 2 runs (94 atoms): 572 to 821 s each on 16 vCPUs (Intel Xeon)."]}